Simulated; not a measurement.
{"property": "how strain changes a hop's barrier", "host": "rock-salt MgO", "formula": "MgO", "defect": "an interstitial Sb", "symbol": "Sb_i", "method": "Plane-wave PAW DFT, in a supercell of 160 sites with one k-point away from Γ, Gaussian smearing of 0.01 eV and no symmetry, at 0 K and without vibrations, dispersion or spin–orbit coupling. The starts are the lowest form and the highest saddle of the lowest path for long-range travel that a search with elastic bands had found in r²SCAN, without strain and with an older build. r²SCAN relaxed the atoms to 0.005 eV/Å without strain, and to 0.01 at each strain of the series. The saddle, to twice those forces, came from a minimum-mode search that tested its curvature and order once but not its ends, and was mostly followed by relaxations across that mode and our own Newton steps along it. HSE06 and PBEsol each moved the atoms again, without strain. Each method has its own lattice and elastic constants, and its cutoff's middle is 570 eV in r²SCAN, 510 eV in HSE06 and 510 eV in PBEsol. Each relaxed cell was searched for lower electronic states. A strained one starts from the unstrained structure and magnetic order, so another form may come lower under strain. Dipoles come from the stress less the perfect supercell's, averaged over the defect's own symmetry. Charged formation energies have Kumagai and Oba's correction, with r²SCAN's static permittivity and its slope in the strain. Their dipoles take the band edge's own slope, in place of the program's estimated offset. A barrier is a plain difference of energies.", "known_error": "This kind missed its check against measurements. The main methods missed five measured migration volumes, all small, by 93% of their mean size on average. Only one was in a host with a gap, germanium, where r²SCAN has the right sign but over twice the size. No saddle's anisotropy was checked. A migration volume can depend on the supercell's size, mostly in oxides and Ge. In r²SCAN a larger supercell changed 13 of 77 migration volumes by over 10% and 0.5 Å³, with a median of 19% among those. Ten of them were among the 32 in oxides, and two among the five in Ge.", "definitions": "Strain and stress are positive in tension. The conventional cell's a lies along x and its b in the plane of x and y, and tensors are listed as xx, yy, zz, yz, xz and xy. The elastic dipole is minus the formation energy's slope in the strain, with the atoms' chemical potentials fixed. The relaxation volume is that energy's slope in the pressure, where 1 Å³ is 6.24 meV/GPa. It's the crystal's change of volume at a fixed number of sites. An atom's listed neighbours are only its nearest, and may leave out bonds that are over about a tenth longer. A charged defect's values depend on where its electrons go, and have the Fermi level tied to the valence band's top unless they name the conduction band. Where a strain splits either edge, dipoles and slopes take its mean. The barrier is the saddle's energy over the lowest form's, which needn't lie beside it, and leaves out the defect's formation. The migration dipole is the saddle's less the mean over the lowest form's orientations, and a positive migration volume means that pressure raises the barrier. Under biaxial strain the crystal is a film on the named plane with a free face, and under uniaxial stress a bar along the named direction with free sides, both by linear elasticity. Slopes are for the printed orientation under each equivalent plane or direction. The series takes at each sign the one that lowers the energy most, as if the defect could turn, and does so for the form and the saddle separately, so it gives the easiest copy of this hop, which needn't be enough for long-range travel. The barrier's slopes hold only while a strain splits the lowest form's orientations by less than kT.", "notes": ["This charge needn't be the stable one at a given Fermi level.", "At a biaxial strain of +2% in r²SCAN, the lowest form may have changed its form, as an atom moved 0.35 Å."], "host_crystal": {"space_group": "Fm-3m", "a_b_c_Å": {"r²SCAN": [4.204, 4.204, 4.204], "HSE06": [4.202, 4.202, 4.202], "PBEsol": [4.215, 4.215, 4.215]}, "volume_per_atom_Å3": {"r²SCAN": 9.29, "HSE06": 9.27, "PBEsol": 9.36}, "bulk_modulus_GPa": {"r²SCAN": 167, "HSE06": 167, "PBEsol": 157}, "elastic_constants_in_r²SCAN_GPa": {"C11": 310, "C12": 95, "C44": 157}, "band_gap_eV": {"r²SCAN": 5.69, "HSE06": 6.55, "PBEsol": 4.62}, "gap_under_pressure_meV_per_GPa": {"r²SCAN": 61.2, "HSE06": 64.5, "PBEsol": 61.0}}, "lowest_form": {"charge": -1, "net_spin_μB": 0, "structure_in_r²SCAN": {"point_group_within_0.1_Å": "3m", "in_words": "One Sb has 1 O at 1.97 Å, 3 Mg at 2.35 Å and 3 Mg at 2.61 to 2.62 Å, and lies 0.47 Å from a site of O, which in the perfect crystal has 6 neighbours at a mean 2.10 Å. One O lies between the sites, with 4 Mg at 1.91 to 2.02 Å and 1 Sb at 1.97 Å. The host's other largest moves are Mg by 0.53 Å, Mg by 0.51 Å, Mg by 0.50 Å and O by 0.36 Å.", "nearest_atoms_Å": ["O 0.58 0.57 -0.56", "Sb -0.58 -0.57 0.56", "Mg -0.30 2.03 0.30", "Mg -0.28 -0.31 -2.02", "Mg 2.02 -0.31 0.32", "Mg 1.74 1.74 -1.73", "O 2.03 2.03 0.45", "Mg -2.82 -0.08 0.07", "Mg -0.10 -0.10 2.82", "Mg -0.10 -2.83 0.09"]}, "Bader_charges_and_volumes_in_r²SCAN": "Sb -0.89 e and 23.6 Å³; O -1.55 e and 10.0 Å³; the perfect host's Mg +1.74 e and 4.4 Å³; the perfect host's O -1.74 e and 14.1 Å³", "elastic_dipole_eV": {"r²SCAN": [55.3, 55.3, 55.3, 3.6, 3.6, -3.6], "HSE06": [55.1, 55.1, 55.1, 3.4, 3.4, -3.4], "PBEsol": [51.8, 51.8, 51.8, 3.2, 3.2, -3.2]}, "relaxation_volume_Å3": {"r²SCAN": 53.1, "HSE06": 53.0, "PBEsol": 52.7}, "relaxation_volume_with_the_Fermi_level_at_the_conduction_band_Å3": {"r²SCAN": 43.3, "HSE06": 42.6, "PBEsol": 43.0}}, "saddle": {"charge": -1, "net_spin_μB": 0, "structure_in_r²SCAN": {"point_group_within_0.1_Å": "mm2", "in_words": "One Sb lies between the sites, with 2 O at 2.12 to 2.13 Å, 2 Mg at 2.33 Å and 4 Mg at 2.57 to 2.70 Å. One Mg has 3 O at 1.86 to 1.94 Å, 1 Sb at 2.33 Å and 3 Mg at 2.48 to 2.53 Å, and lies 0.90 Å from a site of Mg, which in the perfect crystal has 6 neighbours at a mean 2.10 Å. The host's other largest moves are Mg by 0.89 Å, O by 0.64 Å, O by 0.63 Å and O by 0.40 Å.", "nearest_atoms_Å": ["Mg -0.29 -0.80 0.79", "Sb 0.29 0.80 -0.79", "O 0.14 -2.55 0.31", "O 0.13 -0.32 2.54", "O -2.17 -0.49 0.46", "O 0.09 2.30 0.70", "O 0.09 -0.70 -2.28", "Mg -0.29 2.39 -2.39", "Mg 0.19 -2.52 2.51", "Mg -2.08 -2.50 0.23", "Mg -2.08 -0.25 2.48", "Mg 2.39 1.85 0.26", "Mg 2.39 -0.26 -1.84", "Mg -1.92 1.90 0.29", "Mg -1.92 -0.30 -1.89"]}, "Bader_charges_and_volumes_in_r²SCAN": "Sb -0.83 e and 23.9 Å³; Mg +1.65 e and 4.4 Å³", "elastic_dipole_eV": {"r²SCAN": [57.9, 60.9, 60.9, -7.4, 0.0, 0.0], "HSE06": [57.8, 60.5, 60.5, -7.2, 0.0, 0.0], "PBEsol": [53.4, 57.4, 57.4, -6.9, 0.0, 0.0]}, "relaxation_volume_Å3": {"r²SCAN": 57.5, "HSE06": 57.3, "PBEsol": 57.0}, "relaxation_volume_with_the_Fermi_level_at_the_conduction_band_Å3": {"r²SCAN": 47.7, "HSE06": 47.0, "PBEsol": 47.3}}, "hop": {"largest_moves_between_its_ends": "Sb by (0.0, 1.6, 1.6) Å, O by (-0.9, 0.7, 0.7) Å and O by (0.9, 0.7, 0.7) Å", "barrier_eV": {"r²SCAN": 0.81, "HSE06": 0.78, "PBEsol": 0.79}, "migration_dipole_eV": {"r²SCAN": [2.6, 5.6, 5.6, -7.4, 0.0, 0.0], "HSE06": [2.6, 5.4, 5.4, -7.2, 0.0, 0.0], "PBEsol": [1.5, 5.5, 5.5, -6.9, 0.0, 0.0]}, "migration_volume_Å3": {"r²SCAN": 4.4, "HSE06": 4.3, "PBEsol": 4.3}, "slopes_of_the_barrier": {"meV_per_%_of_biaxial_strain": {"(0 0 1), (0 1 0)": {"r²SCAN": -47, "HSE06": -46, "PBEsol": -37}, "(1 0 0)": {"r²SCAN": -95, "HSE06": -91, "PBEsol": -101}}, "meV_per_%_of_strain_under_uniaxial_stress": {"[1 1 0], [1 -1 0], [1 0 -1], [1 0 1]": {"r²SCAN": -23, "HSE06": -22, "PBEsol": -17}, "[0 1 1]": {"r²SCAN": 32, "HSE06": 32, "PBEsol": 26}, "[0 1 -1]": {"r²SCAN": -123, "HSE06": -119, "PBEsol": -121}}}, "classical_rates_with_an_assumed_prefactor_of_1e13_per_s": {"at_400_°C": {"log10_of_hops_per_s": {"r²SCAN": 6.9, "HSE06": 7.2, "PBEsol": 7.1}, "factor_at_1_GPa_of_pressure": {"r²SCAN": 0.62, "HSE06": 0.63, "PBEsol": 0.63}, "range_of_the_methods_in_decades": 0.3}}}, "agreement_of_the_methods": "Each of the defect's volumes and slopes has 3 methods. Of the 10 that aren't close to zero, they agree on every sign, and their range is a median 3% of the largest size.", "series_in_r²SCAN": {"hydrostatic_pressure": {"volume_change_%": [-1.5, 0.0, 1.5], "pressure_GPa": [2.58, 0.0, -2.42], "lowest_form": {"mean_distance_from_Sb_to_its_1_nearest_O_Å": [1.957, 1.967, 1.977]}, "saddle": {"mean_distance_from_Sb_to_its_2_nearest_O_Å": [2.113, 2.123, 2.132]}, "barrier_eV": [0.883, 0.814, 0.747]}, "biaxial_strain_on_(0 0 1)_unless_another_is_named": {"strain_%": [-2.0, -1.0, 0.0, 1.0, 2.0], "stress_GPa": [-7.88, -3.7, 0.0, 3.26, 6.12], "volume_change_per_unit_strain": 1.39, "lowest_form": {"mean_distance_from_Sb_to_its_1_nearest_O_Å": [1.964, 1.962, 1.967, 1.981, 1.999]}, "saddle": {"plane": ["(0 0 1)", "(0 0 1)", null, "(1 0 0)", "(1 0 0)"], "mean_distance_from_Sb_to_its_2_nearest_O_Å": [2.115, 2.117, 2.123, 2.139, 2.161]}, "barrier_eV": [0.721, 0.84, 0.814, 0.734, 0.656]}, "uniaxial_stress_along_[1 1 0]_unless_another_is_named": {"strain_%": [-1.0, 0.0, 1.0], "stress_GPa": [-3.4, 0.0, 3.19], "volume_change_per_unit_strain": 0.66, "lowest_form": {"direction": ["[1 1 0]", null, "[1 -1 0]"], "mean_distance_from_Sb_to_its_1_nearest_O_Å": [1.965, 1.967, 1.972]}, "saddle": {"direction": ["[0 1 1]", null, "[0 1 -1]"], "mean_distance_from_Sb_to_its_2_nearest_O_Å": [2.113, 2.123, 2.127]}, "barrier_eV": [0.833, 0.814, 0.728]}}, "run_times": ["r²SCAN relaxation and search for lower states of the perfect supercell, in the DFT code (160 atoms): 104 s on 8 vCPUs (AMD EPYC).", "r²SCAN relaxation and search for lower states, in the DFT code (161 atoms): 176 s on 8 vCPUs (AMD EPYC 9755).", "r²SCAN relaxations and searches for lower states under strain of the perfect supercell, in the DFT code, 7 runs (160 atoms): 140 to 279 s each on 8 vCPUs (AMD EPYC).", "r²SCAN relaxations and searches for lower states under strain, in the DFT code (161 atoms): 1,313 s on 8 vCPUs (AMD EPYC 9755).", "r²SCAN saddle search and search for lower states, in the DFT code (161 atoms): 783 s on 8 vCPUs (AMD EPYC 9755).", "r²SCAN saddle searches and searches for lower states under strain, in the DFT code (161 atoms): 1,216 s on 8 vCPUs (AMD EPYC 9755).", "HSE06 relaxation and search for lower states of the perfect supercell, in the DFT code (160 atoms): 27 s on one H100.", "HSE06 relaxation and search for lower states, in the DFT code (161 atoms): 27 s on one H100.", "HSE06 saddle search and search for lower states, in the DFT code (161 atoms): 25 s on one H100.", "PBEsol relaxation and search for lower states of the perfect supercell, in the DFT code (160 atoms): 60 s on 8 vCPUs (AMD EPYC).", "PBEsol relaxation and search for lower states, in the DFT code (161 atoms): 125 s on 8 vCPUs (AMD EPYC 9755).", "PBEsol saddle search and search for lower states, in the DFT code (161 atoms): 98 s on 8 vCPUs (AMD EPYC 9755)."]}